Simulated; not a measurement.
{"formula": "Ti3Co20B6", "space_group": "Fm-3m", "property": "relaxed structure and formation energy", "method": {"name": "r²SCAN", "program": "dft", "known_error": "On magnetic metals in our tests, it missed measured formation enthalpies by 0.08 eV per atom and volumes by 2% on average. Its competing phases and elements may have used one too. Put on one zero, their energies agreed within 0.13 meV per atom in nine of ten, but about one magnetic run in fifty ended in another state."}, "notes": ["A learned potential took the relaxation's first steps, and DFT finished it. No distortion of lower symmetry was looked for, except any that an order of spins or orbitals brings, so the crystal may be unstable against one.", "The hull is built from a list of measured and predicted phases of these elements, in the same method. Most of those were relaxed by a learned potential and then loosely by DFT, which in a few left the potential's cell as it was.", "In our tests the cohesive energies of 22 transition metals missed by 0.4 eV per atom on average, and a compound carries its elements' errors in proportion.", "The states at the Fermi level are averaged over about 0.1 eV.", "A label such as Ti1 counts that element's sites, in the structure's order.", "The formation energy is relative to ω-Ti (lower in r²SCAN than its usual form), ferromagnetic fcc Co (lower in r²SCAN than its usual form) and α-rhombohedral B.", "Our list of phases has no other structure of this formula, so none was compared.", "r²SCAN puts the magnetic metals Cr, Fe and Co too low in energy beside many of their compounds, so one that has been made can seem unstable, most of all where that element is among its competing phases. In our tests, the formation energies of CoSb, Co₂P, Zr₂Co, HfCo₂, FeGe, FeSi and Cr₃Si lay about 0.1 to 0.2 eV per atom above measured ones, but those of Pt's alloys with Cr or Fe (CrPt₃, FePt, FePt₃ and Fe₃Pt) lay about as far below.", "r²SCAN can give a metal moments that are too large, or that the real one lacks, and can choose the wrong order."], "structure": {"cell": {"a": 10.459}, "sites": [["Ti", "4a", 0, 0, 0], ["Ti", "8c", 0.25, 0.25, 0.25], ["Co", "32f", 0.383, 0.383, 0.383], ["Co", "48h", 0, 0.1735, 0.1735], ["B", "24e", 0.2686, 0, 0]], "relaxed_in": "r²SCAN", "before_relaxation": {"source": "a calculated one from the Materials Project", "space_group": "Fm-3m", "cell": {"a": 10.496}, "sites": [["Ti", "4a", 0, 0, 0], ["Ti", "8c", 0.25, 0.25, 0.25], ["Co", "32f", 0.3826, 0.3826, 0.3826], ["Co", "48h", 0, 0.1709, 0.1709], ["B", "24e", 0.2717, 0, 0]]}}, "values": {"formation_energy_eV_per_atom": -0.269, "energy_above_hull_meV_per_atom": 77, "cohesive_energy_eV_per_atom": 5.29, "band_gap_eV": 0.0, "states_at_fermi_level_per_eV_per_atom": 0.58, "unenhanced_sommerfeld_coefficient_mJ_per_K2_per_mol_of_atoms": 1.36, "density_g_per_cm3": 8.05, "volume_Å3_per_atom": 9.86, "magnetic_order": "ferromagnetic", "kind_of_order_is_decided_in_this_method": true, "net_moment_μB_per_formula_unit": 23.44, "dimensions_of_bonding": 3, "is_polar": false, "nearest_neighbours_Å": {"Co–B": 2.07, "Ti–Co": 2.41}, "neighbours": {"Ti1": "12 Co at 2.57 Å and 6 B at 2.81 Å", "Ti2": "16 Co (4 at 2.41 and 12 at 2.85 Å)", "Co1": "3 B at 2.10 Å, 1 Ti at 2.41 Å and 9 Co (3 at 2.45 and 6 at 2.58 Å)", "Co2": "2 B at 2.07 Å, 9 Co (1 at 2.26, 4 at 2.57 and 4 at 2.58 Å) and 3 Ti (1 at 2.57 and 2 at 2.85 Å)", "B": "8 Co (4 at 2.07 and 4 at 2.10 Å) and 1 Ti at 2.81 Å"}, "lowest_mixture_of_other_formulas": [{"formula": "Co", "share_of_atoms": 0.69}, {"formula": "TiB2", "space_group": "P6/mmm", "share_of_atoms": 0.31, "formation_energy_eV_per_atom": -1.115, "structure_is_from": "the Materials Project"}], "energy_above_that_mixture_meV_per_atom": 77}, "measured": ["Measured on Ti3Co20B6 (phase not stated): saturation moment per atom 0.469 μB (4.2 K, at 1.8 T)."], "notes_on_the_results": {"notes": ["The relaxed crystal is itself among the listed phases, one from the Materials Project, and the Materials Project or the COD lists a sample in its space group."]}, "run_times": {"relaxation_and_ground_state": ["The learned potential PET-OMat, first guess at the structure, which DFT may not use (29 atoms): 13 s on 4 vCPUs (AMD EPYC).", "r²SCAN single point, 3 runs (29 atoms, spin-polarised): from 47 s (3×3×3 k-mesh) to 19 min (6×6×6 k-mesh, light settings) on 4 vCPUs (Intel Xeon), summing to 22 min.", "r²SCAN single point, 2 runs (29 atoms, 6×6×6 k-mesh, spin-polarised, light settings): 3.4 to 5.2 min each on 16 vCPUs.", "r²SCAN single point, 3 runs (29 atoms, 6×6×6 k-mesh, spin-polarised, light settings): 5.8 to 11 min each on 32 vCPUs, summing to 26 min.", "r²SCAN relaxation, 3 runs (spin-polarised): from 14 s (29 atoms, 5×5×5 k-mesh, 5 steps) to 99 s (58 atoms, 64 k-points, 6 steps) on 16 vCPUs, summing to 2.4 min.", "r²SCAN single point, 7 runs: from 14 s (29 atoms, 6×6×6 k-mesh, light settings) to 9.1 min (58 atoms, 150 k-points, spin-polarised) on 4 vCPUs (Intel Xeon), summing to 20 min.", "r²SCAN single point, with its SCF unconverged, 3 runs (29 atoms, 6×6×6 k-mesh, spin-polarised, light settings): 7.3 to 17 min each on 4 vCPUs, summing to 32 min.", "r²SCAN single point, with its SCF unconverged (29 atoms, 6×6×6 k-mesh, spin-polarised, light settings): 19 min on 16 vCPUs (AMD EPYC).", "r²SCAN single point with band energies (29 atoms, 7×7×7 k-mesh, bands at 47 k-points, spin-polarised): 25 s on 16 vCPUs (AMD EPYC).", "Together these used 27 vCPU-hours."]}}